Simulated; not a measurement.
{"formula": "LaScSi", "space_group": "P4/nmm", "property": "magnetic ground state among collinear orders", "method": {"name": "r²SCAN", "program": "dft", "known_error": "On metals with no moment on V to Ni or in an f shell in our tests, it told rightly whether a magnet has a net moment or is an antiferromagnet in 4 of 7, gave moments to 7 of 18 that have no magnetic order, and made weak magnets' moments several times too large. Its competing phases and elements may have used any of our builds. Put on one zero, their energies agreed within 0.13 meV per atom in nine of ten, but about one magnetic run in fifty ended in another state."}, "notes": ["The moments are spins alone, and a site's is that within a sphere whose radius is about 0.4 of its atom's shortest bond.", "r²SCAN can give a metal moments that are too large, or that the real one lacks, and can choose the wrong order."], "caution": "Some of these results are doubtful; see the notes after them.", "structure": {"origin_choice": 2, "cell": {"a": 4.38, "c": 7.994}, "sites": [["La", "2c", 0.25, 0.25, 0.3581], ["Sc", "2a", 0.75, 0.25, 0], ["Si", "2c", 0.25, 0.25, 0.7722]], "relaxed_in": "r²SCAN", "starting_structure": "a calculated one from the Alexandria database"}, "values": {"magnetic_order": "ferromagnetic", "kind_of_order_is_decided_in_this_method": true, "net_moment_μB_per_formula_unit": 1.65, "magnetisation_T": 0.25, "site_moments_μB": {"La": 0.34, "Sc": 0.45, "Si": -0.04}, "spin_polarisation_at_fermi_level_percent": -17, "list_of_orders": [{"order": "parallel spins", "energy_meV_per_magnetic_atom": 0}, {"order": "another order (0.1 μB on La)", "energy_meV_per_magnetic_atom": 27}, {"order": "spins opposed in all of the La–La pairs at 6.51 Å (no moment on Sc)", "energy_meV_per_magnetic_atom": 30}]}, "ground_state": {"method": "r²SCAN", "program": "dft", "energy_above_hull_meV_per_atom": 0}, "notes_on_the_results": {"notes": ["By their coarse meshes of k-points, the list's energies can be several meV off.", "The polarisation is averaged over about 0.1 eV, and is negative since it favours the minority spin.", "This is the lowest state found from 14 collinear starts. The list's distances and energies, per La or Sc atom, are from rougher runs with fewer k-points, on the structure relaxed from parallel spins. An order that turns over less often, as with two layers up and two down, or unevenly, as with one spin in four, lies closer to parallel spins, at +23 meV per La or Sc atom with the full k-points, but isn't counted as the best other state. The list leaves out further states, from +35 up."]}}